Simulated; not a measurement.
{"subject": "Segregation of S in place of W to the (112)[1-10] symmetric tilt boundary of WSi2 (C11b)", "series": ["Guests in place of W at the (112)[1-10] symmetric tilt boundary of WSi2 (C11b), in which the guest changes", "S in place of W at the grain boundaries of WSi2 (C11b), in which the boundary changes"], "method": "Plane-wave PAW r²SCAN, at a cutoff of 330 eV, with no spin–orbit coupling, zero-point energy or entropy. The periodic cell has 168 sites and one guest for every 0.82 nm² of the boundary, 9.1 Å from its images. Its size is fixed, and its second boundary, whose atoms are held, is 14.1 Å away. The learned potential PET-MAD proposed forms at the boundary from 24 starts. r²SCAN relaxed 2 of those forms, mostly the likeliest to be lowest. The perfect crystal, in a cell of 81 sites, was searched likewise. Throughout, the perfect crystal included, the guest replaces one W atom. It may prefer another sort of site, which isn't compared here. A guest beside a vacancy wasn't tried, and a large one may lie lower there. Relaxations ran to 0.015 eV/Å, looser than the program's default, on 5 k-points with a Gaussian smearing of 0.25 eV. Each energy is a single point on 24 k-points, at a smearing of 0.15 eV, with a search for lower electronic states, extrapolated to no smearing. In those the program solves a few k-points and interpolates to the rest, which isn't its default, and the search's trials take a coarser mesh. The other cells' meshes are about as dense. The other methods are such single points on r²SCAN's lowest structures, scaled to their own volume of WSi2: PBEsol (330 eV, lengths × 0.9988) and RPBE (330 eV, lengths × 1.011). Neighbours are an element's atoms up to 1.25 times as far as its nearest. A Bader charge is left out where the program warned that the basins are ill-defined. A segregation energy is a form's energy less that of the guest's lowest form in the perfect crystal, so a negative one means that the boundary binds it. The perfect crystal's lowest form was also relaxed in r²SCAN in a cell of 432 sites. That changes its lowest energy by -0.04 eV in r²SCAN, -0.03 eV in PBEsol and -0.03 eV in RPBE, and the segregation energies count from there. Whether the guest would dissolve or precipitate isn't tested.", "known_errors": "In our tests on 6 cases in conducting compounds, twice the area moved the lowest segregation energy by 0.03 eV on average (3% of the mean size, and at most 0.05 eV), and the change in the work of separation by 0.02 eV on average (2% of the mean size, and at most 0.03 eV). Harder searches on other potentials found a form over 0.05 eV lower, in the bulk or at the boundary, in 1 of 20 random cases, and on the faces in 1 of 20. The wider cells were of NiAl, RuAl and TiN, the searches were in those, ZrN and TaN, and neither had a silicide or an antisite. In MoSi2 and WSi2 a defect's energy can converge slowly with the cell's size. So a weak binding's sign may differ at a lower coverage. ", "lab_check": "Too few measurements could be compared to pass or fail our segregation energies in conducting compounds. Against the only one, a loosely measured free energy in NiAl, r²SCAN bound the guest too strongly, by 438% of the measured size.", "clean_boundary": {"method": "r²SCAN", "crystal": "C11b", "disorientation_deg": 60.27, "energy_J_m2": 1.663, "excess_volume_A": 0.39, "work_of_separation_J_m2": 3.43, "roomiest_hole_radius_A": 2.3, "roomiest_hole_radius_in_the_bulk_A": 1.74, "repeat_in_coincidence_cells": 1, "found_by": "A search of 8,055 trials on interatomic potentials, ranked by the learned PET-MAD, varied the grains' slide, the boundary's number of atoms and its repeat, at the crystal's composition. r²SCAN relaxed the lowest candidates, and this is the lowest of those that ended soundly, or the simplest that ties with it. Another form lies within 3% of its energy."}, "in_the_perfect_crystal": [{"form": "in place of W", "r²SCAN": {"site_without_the_guest": {"Voronoi_volume_A3": 13.4}, "guest_off_that_site_A": 0.83, "guest_to_neighbours_A": {"Si": [2.07, 2.37, 2.37, 2.38, 2.38]}, "guest_Voronoi_volume_A3": 13.5, "largest_move_of_the_host_A": 0.29, "guest_Bader_charge_e": -1.6}}], "at_the_boundary": [{"form": "in place of W, on the plane (the roomiest site)", "such_places_per_nm2": 4.88, "r²SCAN": {"site_without_the_guest": {"neighbours": "10 Si at a mean 2.69 Å and 4 W at a mean 3.38 Å", "Voronoi_volume_A3": 15.7}, "guest_off_that_site_A": 1.22, "guest_to_neighbours_A": {"Si": [2.33, 2.33, 2.64, 2.64], "W": [2.57, 2.57]}, "guest_Voronoi_volume_A3": 16.4, "largest_move_of_the_host_A": 0.18, "segregation_energy_eV": -2.06}}, {"form": "in place of W, 2.0 Å from the plane (the tightest site)", "such_places_per_nm2": 9.75, "r²SCAN": {"site_without_the_guest": {"neighbours": "9 Si at a mean 2.59 Å and 4 W at a mean 3.27 Å", "Voronoi_volume_A3": 14.6}, "guest_off_that_site_A": 0.94, "guest_to_neighbours_A": {"Si": [2.2, 2.23, 2.3], "W": [2.63]}, "guest_Voronoi_volume_A3": 15.4, "largest_move_of_the_host_A": 0.38, "segregation_energy_eV": -1.02}}], "lowest_form": {"segregation_energy_eV": {"r²SCAN": -2.06, "PBEsol": -1.94, "RPBE": -1.87}, "agreement": "The methods agree on the sign. In r²SCAN, PBEsol and RPBE the boundary binds the guest. They span 0.19 eV, or 9% of the largest."}, "cohesion": {"method": "The cell is parted at the weakest cut that was found for the clean boundary (others may be as weak) by 13 Å of vacuum, with a dipole correction, and relaxed. The change in the work of separation is the guest's energy on the faces less that in its lowest form at the boundary (Rice and Wang's measure), so a positive one strengthens it and a negative one embrittles it. This is ideal brittle parting, with no plasticity, and it matters only as far as the guest gathers there. r²SCAN relaxed 4 of the potential's forms on the faces.", "lab_check": "Too few measurements could be compared to pass or fail our changes to cohesion in conducting compounds. r²SCAN had the right sign for 0 of 2 guests that mechanical tests find to strengthen NiAl's boundaries, or for 2 of 2 with the guest left where the cut finds it. No other compound was checked.", "with_the_guest_in_its_lowest_form_on_or_just_under_either_face": {"form": "0.6 Å beyond the outermost plane of a face that ends in Si, with one W site left empty 3.2 Å away", "r²SCAN": {"site_without_the_guest": {"neighbours": "7 Si at a mean 2.55 Å and 2 W at a mean 3.15 Å"}, "guest_off_that_site_A": 3.18, "guest_to_neighbours_A": {"Si": [2.18, 2.43], "W": [2.59]}, "largest_move_of_the_host_A": 0.79, "guest_Bader_charge_e": -1.13, "change_in_work_function_eV": 0.03, "segregation_energy_eV": -5.47}}, "with_the_guest_left_where_that_cut_finds_it": {"form": "1.1 Å beyond the outermost plane of a face that ends in Si, with one W site left empty on the other face", "r²SCAN": {"site_without_the_guest": {"neighbours": "7 Si at a mean 2.55 Å and 2 W at a mean 3.15 Å"}, "guest_to_neighbours_A": {"Si": [2.08], "W": [2.42]}, "largest_move_of_the_host_A": 0.4, "guest_Bader_charge_e": -1.12, "change_in_work_function_eV": 0.04, "segregation_energy_eV": -5.21}, "change_in_work_of_separation_eV_per_guest": {"r²SCAN": -3.15, "PBEsol": -2.82, "RPBE": -2.93}}}, "structure": {"about": "The lowest form at the boundary, relaxed in r²SCAN, in Å, from the guest outwards. The boundary is normal to z.", "cell": [[9.084, 0.0, 0.0], [4.542, 9.029, 0.0], [0.0, 0.0, 28.266]], "atoms": "S 0.00 0.00 0.00; Si -1.02 -1.49 -1.48; Si -1.02 -1.49 1.48; W 1.35 -0.38 -2.16; W 1.35 -0.38 2.16; Si 1.46 1.90 -1.11; Si 1.46 1.90 1.11; Si -0.95 0.81 -2.75; Si -0.95 0.81 2.75; Si 1.38 -2.75 -1.12; Si 1.38 -2.75 1.13; Si -0.89 3.06 -1.38; Si -0.89 3.06 1.38; Si -3.08 1.77 -1.10; Si -3.08 1.77 1.11; W 3.68 0.77 0.00; W -0.89 -3.71 0.00; W -3.22 -0.41 -2.29; W -3.22 -0.41 2.30; Si 3.64 -1.43 -1.34; Si 3.64 -1.43 1.34; Si 1.34 1.87 -3.56; Si 1.34 1.87 3.56; Si -3.21 -2.70 -1.12; Si -3.21 -2.70 1.13; W -0.91 -1.52 -4.13; W -0.91 -1.52 4.13; Si 3.63 0.77 -2.76; Si 3.63 0.77 2.76; Si 1.36 -2.65 -3.57; Si 1.36 -2.65 3.57; Si -0.90 -3.78 -2.79; Si -0.90 -3.78 2.79; W 1.38 4.14 -2.25; W 1.38 4.14 2.25; Si 1.34 -0.39 -4.77; Si 1.34 -0.39 4.77; Si 3.69 3.07 -1.35; Si 3.69 3.07 1.35; Si -3.21 1.86 -3.57; Si -3.21 1.86 3.58; W -0.92 3.01 -4.15; W -0.92 3.01 4.15; Si -3.19 -2.66 -3.57; Si -3.19 -2.66 3.57; Si -0.92 0.75 -5.42; Si -0.92 0.76 5.43; W 3.60 -1.51 -4.11; W 3.60 -1.51 4.11; Si -3.19 -0.39 -4.80; Si -3.19 -0.39 4.80; W 3.62 3.00 -4.12; W 3.62 3.00 4.13; Si 1.35 4.12 -4.79; Si 1.35 4.13 4.79; W 1.35 1.86 -6.12; W 1.35 1.86 6.12; Si 3.62 0.75 -5.43; Si 3.62 0.75 5.43; W -5.45 -3.75 0.00; Si -0.92 -3.76 -5.44; Si -0.92 -3.76 5.44; W 1.35 -2.65 -6.12; W 1.35 -2.65 6.13; Si -0.92 -1.53 -6.74; Si -0.92 -1.53 6.74; W -3.19 1.86 -6.13; W -3.19 1.86 6.13; Si -5.45 -3.78 -2.76; Si -5.45 -3.78 2.77; W -3.19 -2.65 -6.12; W -3.19 -2.65 6.12; Si -0.92 2.99 -6.74; Si -0.92 2.99 6.74; W 5.91 4.12 -2.24; W 5.91 4.12 2.25; Si 1.35 -0.39 -7.42; Si 1.35 -0.39 7.43; Si 3.62 -1.53 -6.73; Si 3.62 -1.53 6.73; Si -3.19 -0.39 -7.43; Si -3.19 -0.39 7.43; W -0.92 0.73 -8.04; W -0.92 0.73 8.04; Si 3.62 2.99 -6.73; Si 3.62 2.99 6.74; Si -5.46 -3.76 -5.44; Si -5.46 -3.76 5.44; Si 1.35 4.12 -7.43; Si 1.35 4.12 7.43; Si 5.89 4.12 -4.78; Si 5.89 4.12 4.79; W 3.62 0.73 -8.04; W 3.62 0.73 8.04; W -0.92 -3.78 -8.04; W -0.92 -3.78 8.04; Si 1.35 1.84 -8.72; Si 1.35 1.84 8.72; Si 1.35 -2.67 -8.72; Si 1.35 -2.67 8.72; Si -3.19 1.85 -8.72; Si -3.19 1.85 8.72; Si -0.92 -1.53 -9.38; Si -0.92 -1.53 9.39; Si -3.19 -2.67 -8.72; Si -3.19 -2.67 8.72; Si -0.92 2.99 -9.38; Si -0.92 2.99 9.38; W 1.35 -0.41 -10.04; W 1.35 -0.41 10.05; Si 3.62 -1.53 -9.38; Si 3.62 -1.53 9.38; Si 5.89 4.13 -7.43; Si 5.89 4.13 7.43; W -5.46 -3.78 -8.04; W -5.46 -3.78 8.05; Si 3.62 2.98 -9.38; Si 3.62 2.99 9.38; W -3.19 -0.41 -10.04; W -3.19 -0.41 10.05; Si -0.92 0.73 -10.58; Si -0.92 0.73 10.58; W 1.35 4.11 -10.04; W 1.35 4.11 10.05; Si 3.62 0.73 -10.58; Si 3.62 0.73 10.58; Si -0.92 -3.79 -10.58; Si -0.92 -3.79 10.58; Si 1.35 1.84 -11.38; Si 1.35 1.84 11.38; Si 1.35 -2.68 -11.37; Si 1.35 -2.68 11.38; Si -3.19 1.84 -11.38; Si -3.19 1.84 11.38; W -0.92 -1.54 -11.93; W -0.92 -1.54 11.93; Si -3.19 -2.68 -11.38; Si -3.19 -2.68 11.38; W -0.92 2.98 -11.93; W -0.92 2.98 11.93; W 5.89 4.11 -10.04; W 5.89 4.11 10.05; Si -5.46 -3.79 -10.58; Si -5.46 -3.79 10.58; W 3.62 -1.54 -11.93; W 3.62 -1.54 11.93; W 3.62 2.98 -11.93; W 3.62 2.98 11.93; Si 1.35 -0.50 -12.79; Si 1.35 -0.50 12.79; Si -0.92 0.78 -13.01; Si -0.92 0.78 13.02; Si -3.19 -0.50 -12.79; Si -3.19 -0.50 12.79; Si 1.35 4.02 -12.79; Si 1.35 4.02 12.79; Si 3.62 0.78 -13.01; Si 3.62 0.78 13.02; Si -0.92 -3.74 -13.01; Si -0.92 -3.74 13.02; W 1.35 1.80 -14.13; W 1.35 -2.72 -14.13; W -3.19 1.80 -14.13; Si -5.46 -3.74 -13.01; Si -5.46 -3.74 13.02; Si 5.89 4.02 -12.79; Si 5.89 4.02 12.79; W -3.19 -2.72 -14.13"}, "run_times": ["relaxations with the learned potential PET-MAD, which propose the guest's sites, 3 runs (81 to 168 atoms): 76 to 311 s each on 16 vCPUs (AMD EPYC, Intel Xeon).", "r²SCAN relaxation, 15 runs (81 to 168 atoms): 54 to 1,093 s each on 8 vCPUs (AMD EPYC, Intel Xeon).", "r²SCAN single point, with a search for lower electronic states, in the DFT code, 3 runs (81 atoms): 194 to 256 s each on 8 vCPUs (AMD EPYC).", "r²SCAN single point, with a search for lower electronic states, in the DFT code, 6 runs (81 to 432 atoms): 20 to 74 s each on one H100.", "PBEsol stresses of the perfect crystal, for its lattice, in the DFT code (3 atoms): 22 s on 16 vCPUs (AMD EPYC).", "PBEsol single point, with a search for lower electronic states, in the DFT code, 4 runs (81 to 432 atoms): 13 to 29 s each on one H100.", "PBEsol single point, with a search for lower electronic states, in the DFT code, 3 runs (81 atoms): 82 to 115 s each on 8 vCPUs (AMD EPYC).", "RPBE stresses of the perfect crystal, for its lattice, in the DFT code (3 atoms): 25 s on 16 vCPUs (AMD EPYC).", "RPBE single point, with a search for lower electronic states, in the DFT code, 5 runs (81 to 432 atoms): 12 to 31 s each on one H100.", "RPBE single point, with a search for lower electronic states, in the DFT code, 3 runs (81 atoms): 119 to 165 s each on 8 vCPUs (AMD EPYC, Intel Xeon).", "r²SCAN single point, with a search for lower electronic states, in the DFT code, 2 runs (168 atoms): 485 to 531 s each on 16 vCPUs (AMD EPYC).", "PBEsol single point, with a search for lower electronic states, in the DFT code, 4 runs (168 atoms): 24 to 46 s each on one H200.", "RPBE single point, with a search for lower electronic states, in the DFT code, 3 runs (168 atoms): 18 to 26 s each on one H200.", "r²SCAN relaxation, 4 runs (168 to 432 atoms): 15 to 21 s each on one H100.", "r²SCAN single point, with a search for lower electronic states, in the DFT code (168 atoms): 40 s on one H200."]}